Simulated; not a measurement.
{"subject": "Segregation of N to the coincidence interface of Cu(111) with Ti(0001)", "series": ["Guests at the coincidence interface of Cu(111) with Ti(0001), in which the guest changes", "N at the interfaces of Cu (fcc), in which the other material or the faces that meet changes"], "method": "Plane-wave PAW r²SCAN, at a cutoff of 510 eV, with no spin–orbit coupling, zero-point energy or entropy. The periodic cell has 120 sites and one guest for every 0.66 nm² of the interface, 8.8 Å from its images. Its size is fixed, and its second interface, whose atoms are held, is 14.7 Å away across the Cu. The learned potential PET-MAD proposed forms at the interface from 47 starts. r²SCAN relaxed 7 of those forms, mostly the likeliest to be lowest. The perfect crystal, in a cell of 108 sites, was searched likewise. The starts had the guest both on sites and in holes, and an atom that it replaces goes to the perfect crystal. A guest beside a vacancy wasn't tried, and a large one may lie lower there. Nor was it tried on the sites of the Ti or inside that, where it may lie lower. Relaxations ran to 0.015 eV/Å, looser than the program's default, on 6 k-points with a Gaussian smearing of 0.25 eV. Each energy is a single point on 35 k-points, at a smearing of 0.15 eV, with a search for lower electronic states, extrapolated to no smearing. In those the program solves a few k-points and interpolates to the rest, which isn't its default, and the search's trials take a coarser mesh. The other cells' meshes are about as dense. The other methods are such single points on r²SCAN's lowest structures, scaled to their own volume of Cu: PBEsol (480 eV, lengths × 0.9964) and RPBE (480 eV, lengths × 1.0269). Neighbours are an element's atoms up to 1.25 times as far as its nearest. A Bader charge is left out where the program warned that the basins are ill-defined. A segregation energy is a form's energy less that of the guest's lowest form in the perfect crystal, so a negative one means that the interface binds it. Whether the guest would dissolve or precipitate isn't tested.", "known_errors": "In our tests on 6 cases at interfaces, twice the area moved the lowest segregation energy by 0.04 eV on average (8% of the mean size, and at most 0.11 eV), and the change in the work of separation by 0.07 eV on average (8% of the mean size, and at most 0.18 eV). Harder searches on other potentials found a form over 0.05 eV lower, in the bulk or at the interface, in none of 20 random cases, and on the faces in 4 of 20. None of those tests had a compound wire or SiO2. ", "lab_check": "Too few measurements could be compared to pass or fail our segregation energies at interfaces. Against the only one, a loosely measured enthalpy at Al's interface with Al₂O₃, r²SCAN bound the guest too weakly, by 57% of the measured size.", "clean_interface": {"method": "r²SCAN", "surface_cells_of_wire_and_partner": [4, 3], "angle_between_their_shortest_lattice_vectors_deg": 30.0, "wire_strain_percent": 0, "partner_principal_strains_percent": [-0.6, -0.6], "wire_thickness_A": 14.7, "partner_thickness_A": 9.2, "wire_atoms_in_a_full_layer": 12, "wire_atoms_added_at_the_interface": 0, "wires_outer_layers": [{"atoms": 12, "spacing_from_the_partners_first_layer_A": 2.27}], "pairs_across_the_interface": {"Cu-Ti": {"shortest_A": 2.49, "within_3.5_A": {"pairs_per_nm2": 54.2, "mean_A": 2.88}}}, "work_of_separation_J_m2": 3.37, "work_of_parting_one_layer_within_the_wire_J_m2": 2.93, "found_by": "learned potentials' searches over translations and the number of the wire's atoms, with the lowest forms relaxed in r²SCAN. The orientation and termination were chosen, and the interface was kept sharp."}, "in_the_perfect_crystal": [{"form": "interstitial", "r²SCAN": {"nearest_site_of_the_clean_cell_A": 1.79, "guest_to_neighbours_A": {"Cu": [1.91, 1.91, 1.91, 1.91, 1.91, 1.91]}, "guest_Voronoi_volume_A3": 7.0, "largest_move_of_the_host_A": 0.13, "guest_Bader_charge_e": -1.26}}, {"form": "off its site, with one Cu site left empty 1.6 Å away", "r²SCAN": {"site_without_the_guest": {"neighbours": "12 Cu at a mean 2.53 Å", "Voronoi_volume_A3": 11.4}, "guest_off_that_site_A": 1.63, "guest_to_neighbours_A": {"Cu": [1.88, 1.89, 1.89, 1.89, 1.98]}, "guest_Voronoi_volume_A3": 9.6, "largest_move_of_the_host_A": 0.1, "guest_Bader_charge_e": -1.16, "above_the_lowest_eV": 0.8}}], "at_the_interface": [{"form": "interstitial, 1.4 Å from the plane, towards the Ti", "such_places_per_nm2": 4.52, "r²SCAN": {"nearest_site_of_the_clean_cell_A": 1.74, "guest_to_neighbours_A": {"Ti": [1.87, 1.87, 1.87, 1.95]}, "guest_Voronoi_volume_A3": 10.4, "largest_move_of_the_host_A": 0.15, "segregation_energy_eV": -3.96}}, {"form": "interstitial, 1.4 Å from the plane, towards the Ti", "such_places_per_nm2": 4.52, "r²SCAN": {"nearest_site_of_the_clean_cell_A": 1.73, "guest_to_neighbours_A": {"Ti": [1.87, 1.87, 1.87, 1.95]}, "guest_Voronoi_volume_A3": 10.3, "largest_move_of_the_host_A": 0.15, "segregation_energy_eV": -3.95}}, {"form": "interstitial, 0.2 Å from the plane, towards the Ti", "such_places_per_nm2": 13.55, "r²SCAN": {"nearest_site_of_the_clean_cell_A": 1.62, "guest_to_neighbours_A": {"Ti": [1.93, 1.94, 1.96], "Cu": [1.95, 2.01]}, "guest_Voronoi_volume_A3": 8.8, "largest_move_of_the_host_A": 0.34, "segregation_energy_eV": -3.28}}, {"form": "off its site, on the plane, with one Cu site (the roomiest) left empty 1.6 Å away", "such_places_per_nm2": 13.55, "r²SCAN": {"site_without_the_guest": {"neighbours": "9 Cu at a mean 2.54 Å and 1 Ti at a mean 2.49 Å", "Voronoi_volume_A3": 12.5}, "guest_off_that_site_A": 1.6, "guest_to_neighbours_A": {"Ti": [1.87, 1.93, 1.98], "Cu": [1.89]}, "guest_Voronoi_volume_A3": 9.8, "largest_move_of_the_host_A": 0.55, "segregation_energy_eV": -2.99}}], "lowest_form": {"segregation_energy_eV": {"r²SCAN": -3.96, "PBEsol": -3.87, "RPBE": -3.96}, "agreement": "The methods agree on the sign. In r²SCAN, PBEsol and RPBE the interface binds the guest. They span 0.09 eV, or 2% of the largest."}, "cohesion": {"method": "The cell is parted between its two materials by 13 Å of vacuum, with a dipole correction, and relaxed. The change in the work of separation is the guest's energy on the faces less that in its lowest form at the interface (Rice and Wang's measure), so a positive one strengthens it and a negative one embrittles it. This is ideal brittle parting, with no plasticity, and it matters only as far as the guest gathers there. r²SCAN relaxed 5 of the potential's forms on the faces. The two materials stay joined at the cell's second interface.", "lab_check": "This sort missed its lab check, of the sign of a guest's effect on adhesion. With the guest in the lowest form that counted on either face, r²SCAN (in some cases r²SCAN+rVV10) had the right sign in 12 of 13 cases where it lowers a measured adhesion, and in 6 of 11 where it raises one (3 of 11 before we found values on oxides' faces unsound, and stopped counting them). With the guest kept on the wire's face those were 9 of 13 and 9 of 11. Most of the measurements are loose, and a bare face can be far more reactive than a real one.", "doubts": ["Some of these results are doubtful; see the notes after them."], "with_the_guest_on_the_face_of_the_wire": {"form": "added, 1.1 Å beyond the outermost plane of the face of Cu", "r²SCAN": {"guest_to_neighbours_A": {"Cu": [1.82, 1.82, 1.82]}, "largest_move_of_the_host_A": 0.15, "guest_Bader_charge_e": -0.98, "change_in_work_function_eV": 0.27, "segregation_energy_eV": -0.66}, "change_in_work_of_separation_eV_per_guest": {"r²SCAN": 3.3, "PBEsol": 3.18, "RPBE": 3.28}, "at_this_coverage": {"r²SCAN": {"J_m2": 0.8, "percent_of_the_clean_work": 23.6}}, "agreement": "The methods agree on the sign. In r²SCAN, PBEsol and RPBE it raises the work of this parting, which isn't the easiest. They span 0.12 eV, or 4% of the largest."}, "with_the_guest_on_the_face_of_the_other_material": {"form": "added, 1.1 Å beyond the outermost plane of the face of Ti", "r²SCAN": {"guest_to_neighbours_A": {"Ti": [1.89, 1.9, 1.9]}, "largest_move_of_the_host_A": 0.15, "change_in_work_function_eV": 0.23, "segregation_energy_eV": -4.9}, "change_in_work_of_separation_eV_per_guest": {"r²SCAN": -0.94, "PBEsol": -1.08, "RPBE": -0.93}, "at_this_coverage": {"r²SCAN": {"J_m2": -0.23, "percent_of_the_clean_work": -6.7}}, "agreement": "The methods agree on the sign. In r²SCAN, PBEsol and RPBE it lowers the work of separation of the interface. They span 0.15 eV, or 14% of the largest."}, "notes_on_the_results": {"doubts": ["In r²SCAN, PBEsol and RPBE, on the faces, the cell without the guest is magnetic, and the guest can change its moments.", "The clean Cu parts more easily within itself, so this isn't where the joint would break, and its own atoms may also gain by staying on the other face."]}}, "structure": {"about": "The lowest form at the interface, relaxed in r²SCAN, in Å, from the guest outwards. The interface is normal to z.", "cell": [[7.585, 4.379, 0.0], [-7.585, 4.379, 0.0], [0.0, 0.0, 23.902]], "atoms": "N 0.00 0.00 0.00; Ti -1.83 0.00 -0.38; Ti 0.92 -1.58 -0.38; Ti 0.92 1.59 -0.38; Ti 0.00 0.00 1.95; Cu -1.23 0.82 -2.70; Cu -0.08 -1.47 -2.71; Cu 1.34 0.67 -2.71; Ti -1.65 2.97 -0.28; Ti -1.75 -2.92 -0.28; Ti 3.40 -0.06 -0.28; Ti 2.55 1.47 1.95; Ti 0.00 -2.95 1.95; Ti 2.52 -1.48 1.99; Ti 0.02 2.93 1.99; Ti -2.54 -1.45 1.99; Ti -2.56 1.47 1.95; Cu -2.50 -1.46 -2.54; Cu 2.53 -1.44 -2.54; Cu 0.00 2.91 -2.54; Ti -4.16 -1.47 -0.32; Ti -4.24 1.50 -0.32; Cu -3.73 0.65 -2.62; Cu 1.33 -3.56 -2.62; Cu 2.43 2.93 -2.62; Ti -1.69 -0.01 4.36; Ti 0.84 1.47 4.36; Ti 0.85 -1.46 4.36; Cu 3.85 0.84 -2.58; Cu -1.28 -0.71 -4.72; Cu 1.27 -0.75 -4.72; Cu 0.03 1.48 -4.72; Ti -5.06 0.00 1.90; Ti 5.06 0.00 1.98; Ti -1.67 2.92 4.36; Ti -1.69 -2.91 4.36; Ti 3.37 -0.02 4.36; Cu 0.00 -2.94 -4.71; Cu -2.54 1.48 -4.71; Cu 2.56 1.48 -4.71; Cu 4.95 -1.46 -2.58; Cu -2.50 -2.91 -4.67; Cu 3.78 -0.70 -4.67; Cu -1.27 3.63 -4.67; Cu -3.79 -0.74 -4.69; Cu 2.55 -2.90 -4.69; Ti -4.20 -1.46 4.35; Ti -4.22 1.46 4.35; Ti 0.00 0.00 6.58; Cu 0.00 0.01 -6.76; Ti -6.77 -0.04 -0.32; Cu 6.39 0.64 -2.58; Ti 2.53 1.46 6.58; Ti 0.00 -2.92 6.58; Ti -2.53 1.46 6.58; Cu -1.26 -2.18 -6.76; Ti 2.53 -1.46 6.60; Ti 0.00 2.92 6.60; Cu -1.26 2.19 -6.76; Ti -2.53 -1.46 6.60; Cu 2.53 0.01 -6.76; Cu -2.53 0.01 -6.76; Cu 1.27 -2.19 -6.76; Cu 1.28 2.20 -6.76; Cu -6.33 -0.71 -4.69; Ti -6.74 -0.01 4.35; Cu -3.78 -2.18 -6.76; Cu 3.79 -2.17 -6.76; Cu 0.00 4.37 -6.76; Ti 5.05 0.00 6.58; Ti -5.06 0.00 6.58; Cu 5.06 0.01 -6.73; Cu -5.05 0.01 -6.74; Cu -1.26 0.73 -8.81; Cu 0.00 -1.45 -8.81; Cu 1.27 0.73 -8.81; Cu 1.27 0.73 8.83; Cu -0.01 -1.46 8.83; Cu -1.27 0.74 8.83; Cu -2.52 -1.45 -8.82; Cu 2.53 -1.46 -8.82; Cu 0.00 2.92 -8.82; Cu 2.53 -1.46 9.04; Cu 0.00 2.92 9.04; Cu -2.53 -1.46 9.04; Cu -1.26 -3.65 -8.81; Cu 3.80 0.73 -8.81; Cu -3.79 0.74 -8.81; Cu 2.52 2.92 8.83; Cu 1.26 -3.64 8.83; Cu -3.79 0.73 8.83; Cu 3.79 0.74 8.83; Cu -5.05 -1.45 -8.81; Cu 5.06 -1.45 -8.81; Cu 5.05 -1.46 8.83; Cu -6.32 0.73 -8.81; Cu 6.32 0.73 8.83; Cu 0.00 0.00 10.94; Cu -1.26 -0.73 -10.88; Cu 1.26 -0.73 -10.88; Cu 0.00 1.46 -10.88; Cu 0.00 -2.92 -10.85; Cu 2.53 1.46 -10.85; Cu -2.53 1.46 -10.85; Cu -2.53 0.02 10.99; Cu -1.25 -2.20 10.99; Cu 1.28 2.18 10.99; Cu 1.25 -2.20 10.99; Cu 2.53 0.02 10.99; Cu -1.28 2.18 10.99; Cu -2.53 -2.92 -10.87; Cu 3.79 -0.73 -10.87; Cu -3.79 -0.73 -10.87; Cu 0.00 -4.36 10.99; Cu -3.78 2.18 10.99; Cu 3.77 2.18 10.99; Cu -5.06 0.00 10.95; Cu 5.06 0.00 10.95; Cu -5.06 1.46 -10.87; Cu 6.32 -0.73 -10.87; Cu -6.32 -0.73 -10.87"}, "notes_on_the_results": {"doubts": ["A form at the interface that relaxed about 2.0 eV lower isn't counted, since in it the guest had moved into a grain."]}, "run_times": ["relaxations with the learned potential PET-MAD, which propose the guest's sites, 4 runs (108 to 120 atoms): 123 to 226 s each on 16 vCPUs (AMD EPYC, Intel Xeon).", "r²SCAN relaxation, 13 runs (108 to 121 atoms): 95 to 1,508 s each on 8 vCPUs (AMD EPYC, AMD EPYC 9755, Intel Xeon).", "r²SCAN single point, with a search for lower electronic states, in the DFT code, 2 runs (108 to 120 atoms): 36 to 117 s each on one H200.", "r²SCAN single point, with a search for lower electronic states, in the DFT code, 7 runs (108 to 121 atoms): 411 to 2,783 s each on 16 vCPUs (AMD EPYC, AMD EPYC 9755).", "PBEsol stresses of the perfect crystal, for its lattice, in the DFT code (1 atoms): 4 s on 16 vCPUs (AMD EPYC).", "PBEsol single point, with a search for lower electronic states, in the DFT code, 2 runs (108 to 109 atoms): 22 to 26 s each on one H200.", "RPBE stresses of the perfect crystal, for its lattice, in the DFT code (1 atoms): 5 s on 16 vCPUs (AMD EPYC).", "RPBE single point, with a search for lower electronic states, in the DFT code (109 atoms): 30 s on one H200.", "RPBE single point, with a search for lower electronic states, in the DFT code, 6 runs (108 to 121 atoms): 30 to 144 s each on one H100.", "PBEsol single point, with a search for lower electronic states, in the DFT code (121 atoms): 1,245 s on 16 vCPUs (Intel Xeon).", "PBEsol single point, with a search for lower electronic states, in the DFT code, 5 runs (120 to 121 atoms): 26 to 81 s each on one H100.", "RPBE single point, with a search for lower electronic states, in the DFT code (121 atoms): 640 s on 16 vCPUs (Intel Xeon).", "r²SCAN relaxation (120 atoms): 28 s on one H200.", "r²SCAN relaxation, 5 runs (121 atoms): 832 to 2,881 s each on 16 vCPUs (AMD EPYC, Intel Xeon).", "r²SCAN relaxation (120 atoms): 27 s on one H100.", "r²SCAN single point, with a search for lower electronic states, in the DFT code, 4 runs (121 atoms): 66 to 89 s each on one H100."]}